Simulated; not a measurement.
{"material": "amorphous SiO₂/largely crystalline HfO₂ with an oxide layer of Li", "family": "dipole layers between amorphous silica and largely crystalline hafnia", "design": {"dopant": "Li", "codopant": null, "share": 50}, "added_cations_1e14_per_cm2": {"Li": 7.26}, "method": "Learned potentials made this structure. NEP89 quenched the two films, and PET-MAD relaxed them, and then, with every mass set to 25 u, melted the middle of the stack at 5000 K, held it at 3200 K for 4.5 ps, cooled it to 1400 K in 9 ps and then to 100 K, and relaxed it. r²SCAN at 500 eV (PAW, Γ point, dipole correction) then relaxed it for up to 12 steps, towards 0.12 eV/Å. Atoms tagged 0 stayed where the potentials put them, and those tagged 2 moved as one body. The undoped stacks' and crystalline oxides' values were calculated beforehand in the DFT code, with the same PAW files. A threshold shift is the vacuum step of a blank, which is the same stack with a layer of HfO₂, less this stack's.", "check_against_measurements": "This method missed its check: for six elements, differences between mean shifts were 0.32 V off, where 0.25 was allowed and predicting no change gives 0.44. That supports a large change's direction, and not its size. The other quantities are unchecked. No measured shift was compared for Li.", "limits": "There is no silicon channel, gate metal or fixed charge, and the layer was put at the interface by hand. The potentials have no explicit long-range electrostatics. PET-MAD's energies favour large dipoles more than r²SCAN's do, so it probably exaggerates differences between layers. The slab's free faces can set its gap. The melt's height is fixed by an assumed volume for each oxide, which the added thickness mostly repeats.", "note": "This is one small glass. Its step scatters from glass to glass by 0.6 to 1.2 V, depending on the layer, so only the mean of many is a prediction. A state's shares are as the DFT code divides it among the atoms, and another division would give other shares.", "zero_of_the_shifts": "The blank only adds HfO₂ to HfO₂, which should shift nothing, yet its vacuum step lies 0.26 ± 0.05 V from that of the stack with no layer, for an unknown cause. So the zero of these shifts is unsure by about that much, and those from the blank were mostly more negative than the measured ones.", "threshold_shift_of_all_cells_V": {"mean": -0.852, "standard_error": 0.079, "cells": 126, "mean_from_the_stack_with_no_layer": -0.586}, "r2SCAN": {"vacuum_step_hafnia_less_silica_eV": 1.024, "slab_gap_eV": 3.255, "highest_filled_state_shares": {"O": 0.95, "Si": 0.0, "Hf": 0.05, "Li": 0.0}, "lowest_empty_state_shares": {"O": 0.68, "Si": 0.23, "Hf": 0.02, "Li": 0.07}, "threshold_shift_V": -1.94, "largest_force_left_eV_per_angstrom": 0.109, "dopants": {"Li": {"effective_coordination_number": 2.99, "oxygen_bond_angstrom": 1.944, "share_of_its_oxygens_on_Si": 0.63, "share_of_its_oxygens_on_Hf": 0.74}}, "Si_O_Si_bridges": 41, "oxygens_on_one_Si": 14, "O_O_bonds": 0}, "structure_from_the_learned_potentials": {"cell_angstrom": [10.5, 10.5, 28.0], "elements": "O O O O O O O O O O Si O O Si O Si O Si Si Si O O Si O Si Si O O O O O O O O O Si Si Si Si O O O O Si Si Si Si O O O O O O Si O Si Si Si O Si Si O O O Si O O O O O O O O O Hf O O Hf O O O O Hf Hf O Hf Hf O O O O O O O Hf Hf Hf O O O Hf O O O O Hf O O O O O Hf Hf O O O O Hf O O O Hf Hf O O Hf Hf O O O Hf O Hf O O Hf Hf O Hf O Hf O O O Li O Li Li O O Li O Li Li Li Li", "tags": "111111010110011001101100110001111110100000001100101011010100010101000000212212122222111121121111122112211112221212222211212122112222211111212211111111111111", "positions_angstrom": [[2.9, 10.274, 14.486], [4.48, 7.321, 13.619], [9.919, 10.042, 11.14], [1.615, 0.404, 9.942], [9.507, 4.119, 10.845], [1.229, 4.619, 12.023], [4.453, 9.65, 7.024], [9.051, 8.648, 13.113], [8.537, 1.467, 6.576], [8.936, 6.702, 11.254], [2.603, 10.215, 16.073], [7.376, 3.233, 5.263], [0.946, 4.693, 7.265], [5.438, 2.841, 13.747], [5.84, 0.066, 10.829], [6.876, 3.673, 9.186], [5.668, 2.308, 6.788], [6.351, 0.184, 12.348], [1.78, 1.957, 10.428], [7.638, 4.477, 6.304], [7.317, 4.882, 10.196], [6.967, 2.139, 9.723], [7.037, 1.801, 6.048], [3.736, 7.984, 9.083], [10.406, 1.992, 14.296], [0.083, 10.321, 9.715], [4.227, 7.091, 6.677], [0.634, 2.072, 6.856], [2.06, 8.692, 7.158], [5.06, 6.085, 16.173], [3.199, 1.116, 16.681], [3.872, 5.698, 10.561], [10.283, 0.46, 13.622], [0.503, 2.107, 11.424], [9.471, 6.134, 13.857], [10.15, 5.696, 7.288], [8.687, 7.062, 12.859], [1.544, 3.213, 7.594], [5.978, 0.838, 9.435], [6.539, 0.26, 5.671], [0.088, 8.867, 8.99], [5.784, 6.479, 8.653], [7.687, 3.846, 7.802], [4.573, 2.698, 7.914], [5.695, 7.753, 12.7], [4.701, 6.9, 9.833], [0.469, 8.68, 7.408], [9.09, 5.178, 6.163], [5.494, 7.588, 11.091], [5.279, 3.87, 8.828], [6.063, 9.282, 13.078], [10.352, 9.984, 6.632], [4.03, 2.675, 14.513], [9.287, 10.174, 12.598], [9.738, 0.863, 8.763], [0.027, 3.564, 11.935], [5.798, 6.813, 7.046], [8.892, 5.457, 10.228], [4.536, 1.378, 8.87], [9.944, 0.983, 7.162], [3.575, 8.362, 7.494], [7.917, 0.516, 12.497], [6.461, 5.6, 6.217], [3.022, 2.484, 11.334], [6.073, 9.755, 6.887], [5.528, 1.304, 13.146], [9.519, 5.755, 8.782], [6.605, 8.215, 6.735], [3.15, 3.108, 7.253], [6.627, 10.364, 8.303], [1.504, 2.949, 9.182], [10.481, 7.232, 6.891], [4.648, 1.282, 20.92], [1.51, 7.641, 18.184], [1.146, 8.003, 22.31], [1.144, 9.257, 20.726], [7.889, 4.357, 16.617], [6.395, 5.418, 21.209], [5.24, 3.946, 12.563], [1.148, 6.531, 20.922], [6.394, 4.044, 22.68], [8.142, 9.259, 20.727], [9.896, 5.42, 21.209], [4.648, 2.751, 22.311], [6.67, 3.159, 14.705], [3.323, 6.517, 15.098], [1.075, 4.912, 18.183], [9.804, 5.249, 19.08], [8.146, 6.534, 20.919], [7.036, 6.819, 13.023], [2.824, 5.377, 19.095], [1.149, 4.006, 20.73], [5.839, 1.006, 16.373], [4.23, 3.277, 17.58], [8.22, 9.661, 18.548], [3.178, 8.614, 18.796], [3.282, 4.436, 11.968], [2.898, 1.604, 22.737], [2.896, 4.045, 22.688], [9.941, 0.049, 19.058], [8.058, 4.24, 18.623], [9.891, 1.605, 22.737], [2.898, 6.855, 22.737], [2.667, 5.102, 16.531], [8.454, 0.426, 17.014], [4.576, 5.345, 18.09], [4.606, 7.39, 18.4], [6.395, 9.295, 22.685], [8.146, 1.287, 20.911], [4.646, 6.534, 20.918], [2.89, 5.145, 13.803], [9.894, 0.169, 21.21], [4.962, 1.334, 18.129], [6.395, 6.853, 22.736], [9.896, 6.855, 22.735], [4.652, 9.258, 20.724], [4.643, 4.006, 20.728], [2.896, 0.169, 21.209], [3.3, 0.099, 19.01], [9.193, 2.639, 18.217], [1.145, 1.282, 20.926], [2.803, 3.085, 16.116], [4.648, 8.003, 22.309], [9.547, 2.093, 15.638], [2.896, 9.296, 22.678], [8.146, 2.753, 22.306], [7.503, 2.222, 16.464], [6.363, 5.306, 19.017], [8.146, 4.011, 20.724], [6.4, 1.602, 22.734], [8.145, 8.004, 22.31], [9.894, 4.047, 22.681], [6.398, 0.166, 21.209], [0.118, 5.821, 16.634], [1.567, 7.562, 14.99], [0.294, 7.785, 16.704], [10.345, 1.295, 17.505], [3.501, 8.992, 16.73], [1.146, 2.755, 22.314], [1.218, 2.985, 17.47], [2.897, 5.417, 21.214], [9.891, 9.296, 22.682], [1.008, 10.063, 16.486], [6.641, 2.593, 18.255], [1.526, 9.168, 13.947], [8.959, 8.21, 17.421], [5.251, 7.959, 16.812], [6.514, 4.978, 15.549], [6.352, 10.44, 18.976], [1.442, 2.305, 14.633], [4.695, 0.607, 14.937], [9.813, 3.19, 13.342], [6.554, 5.1, 11.987], [9.273, 5.096, 15.526], [2.767, 1.447, 13.534], [0.846, 5.788, 13.726]]}, "structure_after_r2SCAN": {"cell_angstrom": [10.5, 10.5, 28.0], "elements": "O O O O O O O O O O Si O O Si O Si O Si Si Si O O Si O Si Si O O O O O O O O O Si Si Si Si O O O O Si Si Si Si O O O O O O Si O Si Si Si O Si Si O O O Si O O O O O O O O O Hf O O Hf O O O O Hf Hf O Hf Hf O O O O O O O Hf Hf Hf O O O Hf O O O O Hf O O O O O Hf Hf O O O O Hf O O O Hf Hf O O Hf Hf O O O Hf O Hf O O Hf Hf O Hf O Hf O O O Li O Li Li O O Li O Li Li Li Li", "tags": "111111010110011001101100110001111110100000001100101011010100010101000000212212122222111121121111122112211112221212222211212122112222211111212211111111111111", "positions_angstrom": [[2.915, 10.167, 14.406], [4.536, 7.293, 13.639], [9.916, 10.01, 11.119], [1.626, 0.387, 9.886], [9.5, 4.085, 10.831], [1.248, 4.537, 11.974], [4.453, 9.65, 7.024], [9.062, 8.606, 13.088], [8.537, 1.467, 6.576], [8.97, 6.689, 11.228], [2.637, 10.074, 15.998], [7.376, 3.233, 5.263], [0.946, 4.693, 7.265], [5.437, 2.783, 13.694], [5.862, 0.034, 10.805], [6.876, 3.673, 9.186], [5.668, 2.308, 6.788], [6.372, 0.139, 12.329], [1.795, 1.93, 10.41], [7.638, 4.477, 6.304], [7.322, 4.874, 10.193], [6.967, 2.137, 9.706], [7.037, 1.801, 6.048], [3.736, 7.984, 9.083], [10.437, 1.926, 14.259], [0.086, 10.32, 9.714], [4.227, 7.091, 6.677], [0.634, 2.072, 6.856], [2.06, 8.692, 7.158], [5.104, 5.96, 16.121], [3.251, 0.975, 16.587], [3.844, 5.685, 10.514], [10.316, 0.399, 13.584], [0.495, 2.054, 11.37], [9.501, 6.068, 13.8], [10.15, 5.696, 7.288], [8.714, 7.024, 12.836], [1.544, 3.213, 7.594], [5.978, 0.838, 9.435], [6.539, 0.26, 5.671], [0.088, 8.867, 8.99], [5.784, 6.479, 8.653], [7.687, 3.846, 7.802], [4.573, 2.698, 7.914], [5.726, 7.704, 12.694], [4.694, 6.888, 9.837], [0.469, 8.68, 7.408], [9.09, 5.178, 6.163], [5.49, 7.564, 11.086], [5.279, 3.87, 8.828], [6.119, 9.231, 13.044], [10.352, 9.984, 6.632], [4.017, 2.648, 14.434], [9.298, 10.132, 12.584], [9.738, 0.863, 8.763], [0.03, 3.508, 11.908], [5.798, 6.813, 7.046], [8.9, 5.435, 10.229], [4.536, 1.378, 8.87], [9.944, 0.983, 7.162], [3.575, 8.362, 7.494], [7.936, 0.489, 12.478], [6.461, 5.6, 6.217], [3.042, 2.432, 11.301], [6.073, 9.755, 6.887], [5.518, 1.242, 13.104], [9.519, 5.755, 8.782], [6.605, 8.215, 6.735], [3.15, 3.108, 7.253], [6.627, 10.364, 8.303], [1.504, 2.949, 9.182], [10.481, 7.232, 6.891], [4.693, 1.124, 20.835], [1.54, 7.434, 18.078], [1.19, 7.845, 22.224], [1.188, 9.099, 20.641], [7.931, 4.23, 16.553], [6.439, 5.261, 21.124], [5.26, 3.871, 12.486], [1.193, 6.374, 20.837], [6.439, 3.886, 22.594], [8.187, 9.101, 20.642], [9.94, 5.262, 21.124], [4.692, 2.594, 22.226], [6.683, 3.085, 14.634], [3.354, 6.474, 15.095], [1.121, 4.86, 18.097], [9.85, 5.121, 18.99], [8.19, 6.377, 20.834], [7.068, 6.766, 12.984], [2.887, 5.234, 19.014], [1.193, 3.848, 20.644], [5.879, 0.892, 16.295], [4.28, 3.153, 17.511], [8.256, 9.522, 18.466], [3.2, 8.452, 18.728], [3.3, 4.406, 11.937], [2.942, 1.446, 22.652], [2.94, 3.887, 22.603], [9.982, -0.097, 18.971], [8.11, 4.12, 18.554], [9.935, 1.447, 22.652], [2.942, 6.698, 22.652], [2.695, 4.997, 16.43], [8.496, 0.298, 16.942], [4.641, 5.213, 18.036], [4.643, 7.26, 18.329], [6.44, 9.138, 22.6], [8.191, 1.129, 20.826], [4.69, 6.376, 20.833], [2.935, 5.182, 13.703], [9.938, 0.011, 21.125], [5.014, 1.194, 18.063], [6.439, 6.695, 22.651], [9.94, 6.697, 22.65], [4.696, 9.1, 20.639], [4.687, 3.849, 20.643], [2.94, 0.012, 21.124], [3.342, -0.072, 18.906], [9.201, 2.497, 18.148], [1.189, 1.124, 20.841], [2.831, 2.971, 16.105], [4.692, 7.845, 22.224], [9.577, 1.987, 15.594], [2.94, 9.138, 22.593], [8.19, 2.595, 22.22], [7.538, 2.098, 16.412], [6.418, 5.185, 18.944], [8.19, 3.853, 20.638], [6.445, 1.444, 22.649], [8.189, 7.846, 22.225], [9.939, 3.889, 22.596], [6.442, 0.009, 21.124], [0.132, 5.712, 16.526], [1.561, 7.469, 14.906], [0.303, 7.67, 16.62], [10.376, 1.177, 17.456], [3.516, 8.819, 16.626], [1.19, 2.597, 22.229], [1.242, 2.896, 17.418], [2.941, 5.259, 21.129], [9.935, 9.138, 22.597], [1.043, 9.925, 16.414], [6.672, 2.464, 18.191], [1.504, 9.083, 13.925], [8.968, 8.086, 17.317], [5.338, 7.832, 16.765], [6.546, 4.862, 15.515], [6.391, 10.301, 18.882], [1.473, 2.235, 14.567], [4.707, 0.511, 14.902], [9.817, 3.113, 13.306], [6.66, 4.995, 12.079], [9.287, 4.994, 15.462], [2.784, 1.359, 13.512], [0.894, 5.789, 13.74]]}, "run_times": ["melt and quench of 2 cells with the learned potential PET-MAD, 64 runs (156 atoms): 1,979 to 5,468 s each on 4 vCPUs (AMD EPYC, Intel Xeon).", "r²SCAN relaxation, 126 runs (156 atoms): 79 to 797 s each on 16 vCPUs (AMD EPYC, Intel Xeon).", "HSE06 single point, 4 runs (156 atoms): 360 to 636 s each on 16 vCPUs (AMD EPYC, Intel Xeon)."]}